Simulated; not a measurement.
{"formula": "HfNb3", "space_group": "Cmcm", "property": "Bader charges", "method": {"name": "r²SCAN, with Bader's analysis of the density", "program": "our DFT code", "known_error": "In our tests on over 100 crystals, our DFT code's and VASP's mean charges of an element differed by 0.01 e in the median, and by about 0.3 e at most, in perchlorates, where our DFT code's match a calculation with all the electrons."}, "notes": ["Sites are numbered by element in the order of the structure's list, and are given only where an element's atoms differ by 0.05 e or more.", "A Bader charge is not an oxidation state: in a salt it's usually smaller, and in an alloy it also counts how the atoms share the space.", "Our own script averages the atoms' charges, and gives any maximum of the density on a bond between two like atoms of a non-metal or metalloid to those atoms.", "Electrons between the atoms, as in an electride, count as an atom's unless the density has a maximum there.", "The values leave out spin–orbit coupling."], "structure": {"cell": {"a": 6.805, "b": 9.607, "c": 4.655}, "sites": [["Hf", "4c", 0, 0.1143, 0.25], ["Nb", "4c", 0, 0.6308, 0.25], ["Nb", "8g", 0.2281, 0.3762, 0.25]], "relaxed_in": "r²SCAN", "starting_structure": "a calculated one from the Alexandria database"}, "values": {"mean_charges_e": {"Hf": 0.67, "Nb": -0.22}, "charges_of_unlike_sites_e": {"Nb1": -0.11, "Nb2": -0.28}, "mean_basin_volumes_Å3": {"Hf": 17.2, "Nb": 19.6}}, "ground_state": {"method": "r²SCAN", "program": "our DFT code", "energy_above_hull_meV_per_atom": 57, "magnetic_order": "none"}, "run_times": {"this_property": ["Our DFT code, r²SCAN single point with Bader charges (8 atoms, 648 k-points): 32 s on 4 vCPUs (AMD EPYC)."]}}